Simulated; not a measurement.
{"formula": "HfZr2Pd2Cu2As4", "space_group": "Pm", "property": "electric field gradients and quadrupole couplings", "method": {"name": "r²SCAN", "program": "dft", "known_error": "In our tests on 74 crystals, 83 quadrupole couplings of various elements lay typically 10% from the measured ones, and within 25% four times in five, though small ones can be far off."}, "notes": ["The gradients are for atoms at rest. Vzz is the tensor's principal value of largest size. A coupling is the size of eQVzz/h, for the isotope's tabulated quadrupole moment Q (Stone, IAEA, INDC(NDS)-0833, 2021). A site's number counts its element's sites in the structure's order.", "Spin–orbit coupling is left out, which can move the gradients at and beside Hf. In our tests it moved some heavy elements' by next to nothing, and Bi's in Bi₂Se₃ by over half."], "caution": "Some of these results are doubtful; see the notes after them.", "values": {"sites": {"Hf": {"Vzz_1e21_V_per_m2": 10.9, "asymmetry": 0.11, "isotope": "177Hf", "quadrupole_coupling_size_MHz": 884, "highest_NQR_line_MHz": 189}, "Zr1": {"Vzz_1e21_V_per_m2": -1.6, "asymmetry": 0.3, "isotope": "91Zr", "quadrupole_coupling_size_MHz": 6.83, "highest_NQR_line_MHz": 2.01}, "Zr2": {"Vzz_1e21_V_per_m2": -2.79, "asymmetry": 0.72, "isotope": "91Zr", "quadrupole_coupling_size_MHz": 11.9, "highest_NQR_line_MHz": 3.29}, "Pd1": {"Vzz_1e21_V_per_m2": null}, "Pd2": {"Vzz_1e21_V_per_m2": null}, "Cu1": {"Vzz_1e21_V_per_m2": 2.33, "asymmetry": 0.52, "Vzz_axis": "at 58° to its shortest bond (to As)", "isotope": "63Cu", "quadrupole_coupling_size_MHz": 12.4, "highest_NQR_line_MHz": 6.48}, "Cu2": {"Vzz_1e21_V_per_m2": -1.41, "asymmetry": 0.84, "Vzz_axis": "towards a neighbouring As", "isotope": "63Cu", "quadrupole_coupling_size_MHz": 7.49, "highest_NQR_line_MHz": 4.16}, "As1": {"Vzz_1e21_V_per_m2": 12.0, "asymmetry": 0.25, "isotope": "75As", "quadrupole_coupling_size_MHz": 90.2, "highest_NQR_line_MHz": 45.6}, "As2": {"Vzz_1e21_V_per_m2": 11.5, "asymmetry": 0.05, "isotope": "75As", "quadrupole_coupling_size_MHz": 86.6, "highest_NQR_line_MHz": 43.3}, "As3": {"Vzz_1e21_V_per_m2": 3.11, "asymmetry": 0.82, "isotope": "75As", "quadrupole_coupling_size_MHz": 23.4, "highest_NQR_line_MHz": 12.9}, "As4": {"Vzz_1e21_V_per_m2": 13.3, "asymmetry": 0.96, "isotope": "75As", "quadrupole_coupling_size_MHz": 100, "highest_NQR_line_MHz": 57.2}}}, "structure": {"cell": {"a": 6.553, "b": 3.88, "c": 7.633, "beta": 90.84}, "sites": [["Hf", "1a", 0, 0, 0], ["Zr", "1b", 0.0759, 0.5, 0.3538], ["Zr", "1b", 0.575, 0.5, 0.4914], ["Pd", "1a", 0.3851, 0, 0.2325], ["Pd", "1b", 0.6885, 0.5, 0.1026], ["Cu", "1a", 0.9198, 0, 0.6279], ["Cu", "1b", 0.1696, 0.5, 0.7402], ["As", "1a", 0.2889, 0, 0.5671], ["As", "1a", 0.7833, 0, 0.3157], ["As", "1b", 0.2927, 0.5, 0.0366], ["As", "1b", 0.7875, 0.5, 0.7901]], "relaxed_in": "r²SCAN", "starting_structure": "a calculated one from the Open Quantum Materials Database"}, "ground_state": {"method": "r²SCAN", "program": "dft", "energy_above_hull_meV_per_atom": 73, "magnetic_order": "none"}, "notes_on_the_results": {"notes": ["In 10²¹ V/m², Vzz comes out as +2.95 (asymmetry 0.12) at Pd1 and +3.07 (asymmetry 0.28) at Pd2. That isn't given as a value, since it's what is left of large parts that cancel, on which our codes have disagreed.", "By Löwdin's projections, Cu1's d orbitals hold 9.71 electrons, and dxy + dx²−y² − (dxz + dyz)/2 − dz² is +0.01, with z along the axis of Vzz; Cu2's d orbitals hold 9.72 electrons, and dxy + dx²−y² − (dxz + dyz)/2 − dz² is −0.01, with z along the axis of Vzz. These counts move charge from anions to cations, so they compare only between sites with like neighbours, and to about 0.03 electron. A positive imbalance makes Vzz more positive, but uneven p orbitals, which aren't counted, often outweigh it.", "At Hf, Zr1, Zr2, As1, As2, As3 and As4, a coarser mesh of k-points may change the gradient by up to a quarter, or by 0.04 × 10²¹ V/m² where it is small.", "Where the asymmetry is near 1, Vzz's sign and axis say little."]}, "run_times": {"this_property": ["r²SCAN single point with electric field gradients, 2 runs (11 atoms): 39 s (924 k-points) and 42 s (448 k-points) on 16 vCPUs.", "r²SCAN single point (11 atoms, 448 k-points): 35 s on 16 vCPUs (AMD EPYC).", "Together these used 31 vCPU-minutes."]}}